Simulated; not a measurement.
{"formula": "Ca2SbF", "space_group": "Cmce", "property": "Mössbauer parameters", "of": {"nucleus": "121Sb"}, "method": {"name": "r²SCAN+rVV10", "program": "dft", "known_error": "In our tests its isomer shifts missed 16 measured ones by 0.5 mm/s on average, and its quadrupole couplings missed 83 measured ones of various elements, three of them Sb's, by 10% in the median."}, "notes": ["The parameters are for atoms at rest. Velocities are for the γ ray of 37.13 keV. The coupling is eQVzz, for the ground level's tabulated quadrupole moment Q of −543 mb (Stone, IAEA, INDC(NDS)-0833, 2021).", "The isomer shift is against InSb, from the density at the nucleus by a straight line that is fitted to the measured shifts of 16 sites. In our tests that line put InSb itself at +0.47 mm/s, and not at zero. How well it ranks similar crystals hasn't been tested.", "Spin–orbit coupling is left out, which can move the gradients at and beside Sb. In our tests it moved some heavy elements' by next to nothing, and Bi's in Bi₂Se₃ by over half.", "The remaining notes are on the crystal's structure and ground state.", "The gap in r²SCAN+rVV10 is typically 20 to 30% too narrow, by our tests."], "values": {"sites": {"Sb": {"isomer_shift_mm_per_s": 1.45, "quadrupole_coupling_mm_per_s": 1.91, "Vzz_1e21_V_per_m2": -4.35, "asymmetry": 0.25, "Vzz_axis": "at 21° to its shortest bond (to Ca)"}}}, "structure": {"cell": {"a": 6.708, "b": 13.406, "c": 8.82}, "sites": [["Ca", "8e", 0.25, 0.1541, 0.25], ["Ca", "8f", 0, 0.1148, 0.6081], ["Sb", "8f", 0, 0.1668, 0.9416], ["F", "8f", 0, 0.0569, 0.3593]], "relaxed_in": "r²SCAN+rVV10", "starting_structure": "a calculated one from the Alexandria database"}, "ground_state": {"method": "r²SCAN+rVV10", "program": "dft", "energy_above_hull_meV_per_atom": 83, "magnetic_order": "none"}, "notes_on_the_results": {"notes": ["By Löwdin's projections, Sb's valence shell holds 1.58 s and 4.26 p electrons, of which the p orbital along the axis of Vzz holds 1.43 electrons, and the two across it 1.41 each on average. These counts move charge from anions to cations, so they compare only between sites with like neighbours, and to about 0.03 electron. In our tests an imbalance of under 0.2 electron followed the gradient poorly. In a few test crystals an s electron was worth about −19 mm/s of shift, and a p electron +1."]}, "run_times": {"this_property": ["r²SCAN+rVV10 single point with electric field gradients (16 atoms, 120 k-points): 9 s on 16 vCPUs (AMD EPYC).", "r²SCAN+rVV10 single point (16 atoms, 120 k-points): 33 s on 16 vCPUs (Intel Xeon).", "Together these used 11 vCPU-minutes."]}}